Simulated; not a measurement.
{"formula": "BaAg2Zn3", "space_group": "Cmcm", "property": "relaxed structure and formation energy", "method": {"name": "r²SCAN", "program": "dft", "known_error": "On alloys and other crystals with few anions or none in our tests, it missed measured formation enthalpies by 0.05 eV per atom and volumes by 1.5% on average."}, "notes": ["A learned potential took the relaxation's first steps, and DFT finished it. No distortion of lower symmetry was looked for, except any that an order of spins or orbitals brings, so the crystal may be unstable against one.", "The hull is built from a list of measured and predicted phases of these elements, in the same method. Most of those were relaxed by a learned potential and then loosely by DFT, which in a few left the potential's cell as it was.", "In our tests the cohesive energies of 22 transition metals missed by 0.4 eV per atom on average, and a compound carries its elements' errors in proportion.", "The states at the Fermi level are averaged over about 0.1 eV.", "A label such as Zn1 counts that element's sites, in the structure's order.", "The formation energy is relative to bcc Ba, fcc Ag and hcp Zn.", "Our list of phases has no other structure of this formula, so none was compared."], "values": {"formation_energy_eV_per_atom": -0.203, "energy_above_hull_meV_per_atom": 34, "cohesive_energy_eV_per_atom": 2.23, "band_gap_eV": 0.0, "states_at_fermi_level_per_eV_per_atom": 0.46, "unenhanced_sommerfeld_coefficient_mJ_per_K2_per_mol_of_atoms": 1.09, "density_g_per_cm3": 7.08, "volume_Å3_per_atom": 21.45, "magnetic_order": "none", "dimensions_of_bonding": 3, "is_polar": false, "nearest_neighbours_Å": {"Zn–Zn": 2.53, "Ag–Zn": 2.64, "Ba–Zn": 3.46}, "neighbours": {"Ba": "11 Zn at 3.46 to 3.88 Å, 8 Ag (4 at 3.75 and 4 at 3.79 Å) and 2 Ba at 4.10 Å", "Ag": "6 Zn (2 at 2.64, 2 at 2.72 and 2 at 2.74 Å), 2 Ag at 2.87 Å and 4 Ba (2 at 3.75 and 2 at 3.79 Å)", "Zn1": "4 Zn (2 at 2.53 and 2 at 3.21 Å), 4 Ag at 2.72 Å and 3 Ba (1 at 3.46 and 2 at 3.51 Å)", "Zn2": "3 Zn (1 at 2.53 and 2 at 3.22 Å), 4 Ag (2 at 2.64 and 2 at 2.74 Å) and 4 Ba (1 at 3.48, 2 at 3.50 and 1 at 3.88 Å)"}, "lowest_mixture_of_other_formulas": [{"formula": "BaZn13", "space_group": "Fm-3c", "share_of_atoms": 0.412, "formation_energy_eV_per_atom": -0.216, "structure_is_from": "the Materials Project"}, {"formula": "BaAg3Zn2", "space_group": "Cmcm", "share_of_atoms": 0.353, "formation_energy_eV_per_atom": -0.225, "structure_is_from": "OQMD"}, {"formula": "BaAg2", "space_group": "P6/mmm", "share_of_atoms": 0.235, "formation_energy_eV_per_atom": -0.291, "structure_is_from": "the Materials Project"}], "energy_above_that_mixture_meV_per_atom": 34}, "structure": {"cell": {"a": 10.669, "b": 8.41, "c": 5.738}, "sites": [["Ba", "4c", 0, 0.1741, 0.25], ["Ag", "8e", 0.2941, 0, 0], ["Zn", "4c", 0, 0.5857, 0.25], ["Zn", "8g", 0.1841, 0.7759, 0.25]], "relaxed_in": "r²SCAN", "before_relaxation": {"source": "a calculated one from the Alexandria database", "space_group": "Cmcm", "cell": {"a": 10.796, "b": 8.554, "c": 5.779}, "sites": [["Ba", "4c", 0, 0.1753, 0.25], ["Ag", "8e", 0.2926, 0, 0], ["Zn", "4c", 0, 0.582, 0.25], ["Zn", "8g", 0.1826, 0.7767, 0.25]]}}, "notes_on_the_results": {"notes": ["The BaAg₂ in the mixture lies 7 meV per atom below a measured form, which is in space group Imma (COD 2009180).", "The relaxed crystal is itself among the listed phases, one from Alexandria.", "No lower state came from starting with parallel spins."]}, "run_times": {"relaxation_and_ground_state": ["The learned potential PET-MAD, first guess at the structure, which DFT may not use (12 atoms): 14 s on 4 vCPUs (AMD EPYC).", "r²SCAN single point, 4 runs (12 atoms): from 10 s (144 k-points, light settings) to 75 s (144 k-points, spin-polarised, light settings) on 4 vCPUs, summing to 2.9 min.", "r²SCAN single point (12 atoms, 360 k-points): 18 s on 16 vCPUs (Intel Xeon).", "r²SCAN relaxation (12 atoms, 180 k-points, 5 steps): 80 s on 16 vCPUs (Intel Xeon).", "r²SCAN single point with band energies (12 atoms, 180 k-points, bands at 144 k-points): 16 s on 16 vCPUs (AMD EPYC).", "Together these used 43 vCPU-minutes."]}}